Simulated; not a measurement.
{"material": "amorphous SiO₂/largely crystalline HfO₂ with an oxide layer of 50% W and 50% Zr", "family": "dipole layers between amorphous silica and largely crystalline hafnia", "design": {"dopant": "W", "codopant": "Zr", "share": 50}, "added_cations_1e14_per_cm2": {"W": 3.63, "Zr": 3.63}, "method": "Learned potentials made this structure. NEP89 quenched the two films, and PET-MAD relaxed them, and then, with every mass set to 25 u, melted the middle of the stack at 5000 K, held it at 3200 K for 4.5 ps, cooled it to 1400 K in 9 ps and then to 100 K, and relaxed it. r²SCAN at 500 eV (PAW, Γ point, dipole correction) then relaxed it for up to 12 steps, towards 0.12 eV/Å. Atoms tagged 0 stayed where the potentials put them, and those tagged 2 moved as one body. The undoped stacks' and crystalline oxides' values were calculated beforehand in the DFT code, with the same PAW files. A threshold shift is the vacuum step of a blank, which is the same stack with a layer of HfO₂, less this stack's.", "check_against_measurements": "This method missed its check: for six elements, differences between mean shifts were 0.32 V off, where 0.25 was allowed and predicting no change gives 0.44. That supports a large change's direction, and not its size. The other quantities are unchecked. No measured shift was compared for W. No measured shift was compared for Zr.", "limits": "There is no silicon channel, gate metal or fixed charge, and the layer was put at the interface by hand. The potentials have no explicit long-range electrostatics. PET-MAD's energies favour large dipoles more than r²SCAN's do, so it probably exaggerates differences between layers. The slab's free faces can set its gap. The melt's height is fixed by an assumed volume for each oxide, which the added thickness mostly repeats.", "note": "This is one small glass. Its step scatters from glass to glass by 0.6 to 1.2 V, depending on the layer, so only the mean of many is a prediction. A state's shares are as the DFT code divides it among the atoms, and another division would give other shares.", "zero_of_the_shifts": "The blank only adds HfO₂ to HfO₂, which should shift nothing, yet its vacuum step lies 0.26 ± 0.05 V from that of the stack with no layer, for an unknown cause. So the zero of these shifts is unsure by about that much, and those from the blank were mostly more negative than the measured ones. This layer's mean shift is negative from the blank and positive from the stack with no layer, so the calculation doesn't show which way it moves a threshold.", "threshold_shift_of_all_cells_V": {"mean": -0.053, "standard_error": 0.065, "cells": 128, "mean_from_the_stack_with_no_layer": 0.211}, "r2SCAN": {"vacuum_step_hafnia_less_silica_eV": -0.754, "slab_gap_eV": 2.567, "highest_filled_state_shares": {"Si": 0.0, "O": 0.94, "Hf": 0.06, "Zr": 0.0, "W": 0.0}, "lowest_empty_state_shares": {"Si": 0.01, "O": 0.42, "Hf": 0.02, "Zr": 0.01, "W": 0.54}, "threshold_shift_V": -0.407, "largest_force_left_eV_per_angstrom": 0.106, "dopants": {"W": {"effective_coordination_number": 4.26, "oxygen_bond_angstrom": 1.815, "share_of_its_oxygens_on_Si": 0.11, "share_of_its_oxygens_on_Hf": 0.5}, "Zr": {"effective_coordination_number": 4.49, "oxygen_bond_angstrom": 2.035, "share_of_its_oxygens_on_Si": 0.31, "share_of_its_oxygens_on_Hf": 0.31}}, "Si_O_Si_bridges": 45, "oxygens_on_one_Si": 7, "O_O_bonds": 0}, "structure_from_the_learned_potentials": {"cell_angstrom": [10.5, 10.5, 30.0], "elements": "Si Si O O Si O Si O Si Si O O O O O O Si O O Si O O Si O O O O O Si O O O O Si O O Si Si O O Si O Si Si O O Si Si O O O O O O Si O O O O O O O Si O O Si O Si Si O O Si O O O O O O Hf O Hf O O O Hf O O O O O O O Hf O O Hf O O O Hf O Hf Hf Hf Hf O Hf O Hf Hf O Hf O O O O O Hf O O Hf Hf O O Hf Hf O O O O O O O O O Hf Hf O O O Hf O Hf Hf O O O O O Zr Zr W O Zr O O O O Zr O O O O W W O O O O O O W", "tags": "0101000011100001110111100100111111100110000111000101011000111001111011102221111221112111112212221111212212212112212121122121211112111222112111121111111111111111111111111111", "positions_angstrom": [[4.026, 0.804, 5.973], [6.417, 2.286, 12.12], [7.85, 9.579, 5.127], [8.146, 6.432, 9.505], [6.425, 9.243, 5.885], [7.815, 1.216, 8.341], [9.622, 6.257, 5.802], [5.628, 2.714, 8.62], [4.78, 7.673, 11.386], [2.875, 2.5, 10.419], [1.696, 5.549, 11.339], [0.784, 2.546, 5.282], [5.471, 4.987, 5.334], [0.204, 5.222, 5.102], [9.85, 6.064, 7.421], [6.333, 7.327, 11.13], [7.165, 2.5, 9.049], [1.912, 9.954, 9.386], [6.724, 6.075, 7.394], [7.225, 5.372, 8.733], [0.022, 4.429, 9.688], [3.656, 3.87, 10.051], [0.692, 4.3, 11.17], [9.876, 7.841, 5.455], [8.093, 5.905, 5.293], [8.145, 10.26, 12.401], [2.8, 4.302, 5.222], [1.184, 4.244, 7.295], [7.842, 6.767, 11.064], [7.079, 2.308, 10.649], [1.545, 6.37, 8.87], [2.19, 2.014, 9.051], [9.928, 0.76, 14.091], [4.764, 4.06, 8.896], [5.818, 5.113, 9.521], [3.598, 0.368, 7.507], [8.024, 10.09, 8.251], [2.141, 6.757, 10.337], [3.737, 7.052, 10.267], [4.524, 2.376, 5.817], [1.084, 0.961, 5.586], [5.212, 10.276, 5.501], [9.383, 9.387, 5.697], [8.929, 9.477, 11.21], [10.34, 4.039, 12.558], [3.877, 1.45, 11.059], [1.238, 4.073, 5.683], [2.177, 0.593, 8.295], [4.113, 4.438, 7.474], [7.884, 2.279, 12.999], [6.049, 7.687, 5.486], [4.698, 9.283, 11.386], [2.629, 0.649, 5.105], [8.193, 9.61, 9.775], [8.337, 0.828, 13.589], [6.734, 9.429, 7.487], [9.28, 9.691, 7.302], [1.032, 0.646, 7.173], [7.917, 3.887, 8.59], [1.643, 2.943, 11.415], [1.414, 8.028, 10.993], [10.432, 10.447, 5.004], [4.257, 4.004, 5.917], [7.834, 6.2, 16.805], [5.821, 3.709, 12.623], [1.46, 9.632, 10.919], [10.415, 10.104, 11.145], [0.467, 5.274, 8.315], [4.122, 0.128, 12.11], [8.878, 7.905, 11.591], [2.419, 10.297, 12.014], [6.55, 6.152, 5.8], [5.483, 9.762, 24.184], [7.949, 8.343, 22.842], [2.933, 9.886, 24.297], [3.639, 1.532, 18.987], [7.781, 3.591, 15.357], [0.214, 1.146, 22.285], [2.164, 2.937, 18.538], [10.456, 9.913, 24.34], [9.785, 1.339, 23.987], [6.552, 0.815, 18.251], [0.174, 8.202, 22.246], [6.571, 8.283, 15.557], [9.552, 4.676, 23.854], [5.173, 1.621, 15.417], [1.387, 9.984, 20.599], [9.329, 2.781, 20.369], [8.677, 4.777, 18.658], [0.22, 4.718, 22.217], [3.044, 6.543, 24.225], [7.973, 4.491, 22.67], [5.377, 1.237, 19.966], [0.548, 3.002, 24.134], [8.418, 6.368, 24.315], [6.704, 9.947, 22.614], [6.573, 6.467, 20.666], [3.22, 6.04, 17.096], [5.397, 4.944, 22.269], [2.602, 6.741, 18.852], [5.512, 1.287, 22.378], [5.115, 8.288, 20.088], [4.188, 8.225, 23.736], [1.878, 2.998, 22.608], [7.836, 9.783, 18.795], [2.7, 8.252, 22.321], [1.589, 9.949, 22.691], [1.45, 2.929, 20.539], [4.24, 1.039, 23.988], [10.493, 1.243, 20.215], [1.224, 6.404, 20.413], [9.61, 8.018, 23.892], [0.358, 6.428, 24.196], [5.426, 8.299, 22.124], [2.778, 4.79, 22.381], [9.334, 10.06, 20.126], [5.765, 1.729, 24.996], [5.102, 4.923, 20.266], [4.128, 10.052, 20.33], [8.635, 2.948, 24.696], [6.914, 6.317, 22.798], [10.161, 4.589, 20.117], [8.023, 0.858, 23.266], [3.751, 8.374, 18.557], [4.307, 4.926, 23.89], [7.726, 6.505, 18.96], [5.681, 5.601, 18.403], [5.804, 3.09, 20.303], [1.106, 1.149, 18.508], [3.464, 3.003, 24.059], [4.033, 10.107, 13.824], [2.933, 4.376, 13.75], [9.164, 8.404, 14.95], [5.536, 6.755, 24.172], [2.718, 1.134, 22.467], [1.671, 6.453, 22.627], [7.04, 2.007, 16.54], [9.016, 8.048, 18.569], [5.996, 4.282, 24.676], [6.534, 8.273, 18.657], [2.644, 10.097, 18.891], [9.196, 6.449, 20.482], [10.422, 8.14, 20.065], [6.825, 2.796, 23.756], [0.643, 4.326, 18.3], [8.803, 2.43, 17.33], [5.768, 3.301, 17.367], [3.352, 10.392, 16.798], [4.367, 6.906, 12.755], [1.376, 3.252, 13.932], [8.408, 4.487, 13.569], [3.718, 0.656, 15.25], [7.694, 0.541, 15.041], [4.737, 5.152, 13.534], [9.312, 5.702, 14.802], [0.325, 3.579, 15.465], [6.885, 6.06, 14.002], [1.282, 8.321, 18.607], [9.319, 4.208, 16.744], [6.685, 10.099, 20.559], [3.92, 6.671, 20.406], [5.609, 0.97, 12.546], [2.343, 1.595, 14.589], [9.755, 10.017, 15.567], [4.476, 4.638, 17.144], [5.048, 5.083, 15.501], [3.46, 4.469, 19.109], [0.911, 9.782, 15.848], [9.062, 10.314, 17.18], [3.19, 3.345, 16.801], [8.106, 5.395, 11.831], [7.754, 7.077, 15.247]]}, "structure_after_r2SCAN": {"cell_angstrom": [10.5, 10.5, 30.0], "elements": "Si Si O O Si O Si O Si Si O O O O O O Si O O Si O O Si O O O O O Si O O O O Si O O Si Si O O Si O Si Si O O Si Si O O O O O O Si O O O O O O O Si O O Si O Si Si O O Si O O O O O O Hf O Hf O O O Hf O O O O O O O Hf O O Hf O O O Hf O Hf Hf Hf Hf O Hf O Hf Hf O Hf O O O O O Hf O O Hf Hf O O Hf Hf O O O O O O O O O Hf Hf O O O Hf O Hf Hf O O O O O Zr Zr W O Zr O O O O Zr O O O O W W O O O O O O W", "tags": "0101000011100001110111100100111111100110000111000101011000111001111011102221111221112111112212221111212212212112212121122121211112111222112111121111111111111111111111111111", "positions_angstrom": [[4.026, 0.804, 5.973], [6.416, 2.313, 12.123], [7.85, 9.579, 5.127], [8.148, 6.433, 9.508], [6.425, 9.243, 5.885], [7.815, 1.216, 8.341], [9.622, 6.257, 5.802], [5.628, 2.714, 8.62], [4.781, 7.701, 11.378], [2.863, 2.513, 10.424], [1.702, 5.565, 11.341], [0.784, 2.546, 5.282], [5.471, 4.987, 5.334], [0.204, 5.222, 5.102], [9.85, 6.064, 7.421], [6.33, 7.365, 11.096], [7.164, 2.5, 9.052], [1.922, 9.95, 9.385], [6.724, 6.075, 7.394], [7.224, 5.374, 8.736], [0.023, 4.443, 9.694], [3.645, 3.875, 10.038], [0.688, 4.325, 11.182], [9.876, 7.841, 5.455], [8.093, 5.905, 5.293], [8.168, 10.301, 12.392], [2.8, 4.302, 5.222], [1.184, 4.244, 7.295], [7.83, 6.783, 11.062], [7.084, 2.314, 10.652], [1.543, 6.376, 8.869], [2.183, 2.01, 9.06], [9.951, 0.828, 14.08], [4.766, 4.059, 8.895], [5.815, 5.115, 9.521], [3.598, 0.368, 7.507], [8.024, 10.09, 8.251], [2.143, 6.768, 10.335], [3.738, 7.063, 10.271], [4.524, 2.376, 5.817], [1.084, 0.961, 5.586], [5.212, 10.276, 5.501], [9.383, 9.387, 5.697], [8.931, 9.491, 11.208], [10.349, 4.086, 12.577], [3.854, 1.476, 11.092], [1.238, 4.073, 5.683], [2.177, 0.593, 8.295], [4.113, 4.438, 7.474], [7.884, 2.322, 12.997], [6.049, 7.687, 5.486], [4.692, 9.312, 11.369], [2.629, 0.649, 5.105], [8.195, 9.611, 9.772], [8.362, 0.876, 13.572], [6.734, 9.429, 7.487], [9.28, 9.691, 7.302], [1.032, 0.646, 7.173], [7.916, 3.888, 8.593], [1.637, 2.968, 11.421], [1.421, 8.036, 10.999], [10.432, 10.447, 5.004], [4.257, 4.004, 5.917], [7.897, 6.258, 16.825], [5.806, 3.731, 12.621], [1.463, 9.64, 10.919], [10.419, 10.108, 11.135], [0.467, 5.274, 8.315], [4.12, 0.141, 12.123], [8.862, 7.922, 11.598], [2.413, 10.308, 12.017], [6.55, 6.152, 5.8], [5.499, 9.774, 24.229], [7.964, 8.354, 22.886], [2.949, 9.897, 24.342], [3.683, 1.543, 19.008], [7.826, 3.618, 15.369], [0.23, 1.174, 22.328], [2.208, 2.952, 18.564], [10.472, 9.925, 24.385], [9.8, 1.351, 24.032], [6.613, 0.87, 18.294], [0.187, 8.212, 22.288], [6.626, 8.315, 15.597], [9.567, 4.688, 23.899], [5.225, 1.587, 15.462], [1.415, 10.002, 20.639], [9.38, 2.817, 20.383], [8.742, 4.823, 18.675], [0.24, 4.731, 22.258], [3.06, 6.555, 24.27], [7.988, 4.503, 22.715], [5.413, 1.253, 20.004], [0.564, 3.014, 24.179], [8.433, 6.38, 24.36], [6.72, 9.959, 22.659], [6.597, 6.482, 20.705], [3.272, 6.059, 17.14], [5.419, 4.95, 22.313], [2.618, 6.748, 18.89], [5.528, 1.298, 22.423], [5.134, 8.298, 20.128], [4.204, 8.237, 23.78], [1.893, 3.01, 22.653], [7.856, 9.803, 18.836], [2.716, 8.264, 22.366], [1.605, 9.96, 22.736], [1.499, 2.946, 20.568], [4.255, 1.051, 24.033], [10.541, 1.278, 20.253], [1.241, 6.411, 20.448], [9.626, 8.03, 23.937], [0.373, 6.44, 24.241], [5.436, 8.315, 22.167], [2.794, 4.802, 22.425], [9.368, 10.105, 20.142], [5.781, 1.741, 25.041], [5.132, 4.938, 20.308], [4.159, 10.071, 20.366], [8.651, 2.96, 24.741], [6.93, 6.329, 22.842], [10.21, 4.629, 20.152], [8.039, 0.87, 23.311], [3.766, 8.386, 18.607], [4.323, 4.938, 23.934], [7.752, 6.529, 18.997], [5.731, 5.603, 18.441], [5.82, 3.101, 20.345], [1.148, 1.168, 18.537], [3.48, 3.015, 24.103], [4.035, 10.112, 13.821], [2.963, 4.425, 13.763], [9.212, 8.455, 14.919], [5.552, 6.767, 24.216], [2.734, 1.146, 22.511], [1.687, 6.464, 22.672], [7.106, 2.029, 16.564], [9.042, 8.077, 18.622], [6.012, 4.293, 24.721], [6.556, 8.295, 18.698], [2.681, 10.114, 18.936], [9.215, 6.478, 20.532], [10.441, 8.175, 20.108], [6.841, 2.808, 23.801], [0.705, 4.367, 18.326], [8.876, 2.472, 17.338], [5.837, 3.34, 17.343], [3.373, 10.368, 16.8], [4.396, 6.952, 12.766], [1.416, 3.29, 13.948], [8.429, 4.531, 13.585], [3.755, 0.653, 15.268], [7.728, 0.573, 15.025], [4.763, 5.2, 13.557], [9.348, 5.751, 14.794], [0.379, 3.641, 15.475], [6.918, 6.095, 14.03], [1.3, 8.33, 18.652], [9.377, 4.253, 16.771], [6.712, 10.109, 20.596], [3.939, 6.673, 20.432], [5.606, 0.998, 12.55], [2.416, 1.664, 14.635], [9.755, 10.078, 15.559], [4.52, 4.654, 17.17], [5.075, 5.127, 15.521], [3.512, 4.457, 19.142], [0.908, 9.862, 15.868], [9.017, 10.323, 17.16], [3.235, 3.363, 16.823], [8.071, 5.412, 11.837], [7.807, 7.119, 15.262]]}, "run_times": ["melt and quench of 2 cells with the learned potential PET-MAD, 64 runs (172 atoms): 2,809 to 6,011 s each on 4 vCPUs (AMD EPYC, Intel Xeon).", "r²SCAN relaxation, 128 runs (172 atoms): 131 to 934 s each on 16 vCPUs (AMD EPYC, Intel Xeon).", "HSE06 single point, 4 runs (172 atoms): 763 to 1,164 s each on 16 vCPUs (Intel Xeon)."]}